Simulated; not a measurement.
{"formula": "CaAg2Sn", "space_group": "Fm-3m", "property": "optical response and colour of a metal", "method": {"name": "r²SCAN", "program": "dft", "known_error": "In our tests on 21 metals, its reflectance near 633 nm missed the measured one by 4 percentage points in the median, but by 19 to 28 in copper, TiN and AuAl₂, and in an earlier test by 38 in VN."}, "notes": ["The spectrum is that of independent particles, without local fields or spin–orbit coupling. The free electrons' damping isn't calculated, but taken as 0.1 eV. The transitions between bands are smeared by 0.1 eV, and their lifetimes, which would smooth peaks and dips, are left out.", "A reflectance is a flat surface's at normal incidence, and the colour is that of its mirror reflection in daylight. They and ε are means over polarisations. The film is free-standing and has that mean ε, and the sunlight is AM1.5G. The sphere is far smaller than the wavelength, and a value for a range is a mean over photon energy.", "r²SCAN puts the filled d bands of Ag too high, so any transitions from them begin too low, in a true metal by some tenths of an eV.", "The lowest plasmon is taken as the first energy at which ε₁ rises through zero with an ε₂ under 2, or under 5 if that zero is sharp. The strongest peak of energy loss can lie far higher. Over 8 eV ε₁ often grazes zero, so the plasmon can be many eV wide, and another zero could have counted. Its energy hasn't been tested against measurement."], "values": {"unscreened_plasma_energy_of_free_electrons_eV": 4.84, "lowest_plasmon_eV": 11.6, "interband_onset_eV": null, "reflectance_percent": {"450 nm": 67, "550 nm": 73, "633 nm": 63, "650 nm": 61}, "permittivity_at_633_nm": {"ε1": -0.35, "ε2": 36}, "interband_ε2": {"0.5 eV": 14, "0.75 eV": 19, "1 eV": 25, "1.25 eV": 21, "1.5 eV": 22, "2 eV": 37, "3 eV": 7.8, "5 eV": 6.3}, "plasmonic_quality_−ε1/ε2_at_633_nm": 0.01, "colour_CIELAB": {"L*": 87, "a*": -5, "b*": 3, "C*": 6}, "sunlight_absorbed_by_an_opaque_piece_percent": 38, "daylight_through_a_10_nm_film_percent": 16, "absorption_of_a_small_sphere_in_water_um2_per_um3": {"400 to 700 nm": 16, "700 to 1350 nm": 5.3}, "mean_interband_ε2_from_800_to_2500_nm": 21}, "structure": {"cell": {"a": 7.005}, "sites": [["Ca", "4a", 0, 0, 0], ["Ag", "8c", 0.25, 0.25, 0.25], ["Sn", "4b", 0.5, 0.5, 0.5]], "relaxed_in": "r²SCAN", "starting_structure": "a calculated one from the Open Quantum Materials Database"}, "ground_state": {"method": "r²SCAN", "program": "dft", "energy_above_hull_meV_per_atom": 89, "magnetic_order": "none"}, "notes_on_the_results": {"notes": ["The mean ε₁ first rises through zero at 1.20 eV, but with an ε₂ of 23 that is too damped to count as a plasmon. The lowest zero that is sharp, or has little loss, is the plasmon at 11.60 eV.", "Up to 8 eV, the mean ε₂ of the transitions between bands has local peaks of 25 at 1.0 eV, 36 at 2.0 eV and 7.2 at 3.9 eV. It is already over 1 at 0.3 eV, the lowest energy that is looked at, so no onset is given. A clear window, in which it stays under 1 just above the plasmon, is looked for only where the plasmon lies under 5 eV.", "Between 0.5 and 5 eV, a small sphere of it in water absorbs with its most prominent peak at 3.41 eV, where its cross-section for each volume is 75 μm² per μm³ and ε is −3.1 + 4.8i. The sphere's plasmon needs ε₁ near −3.5 and a small ε₂."]}, "run_times": {"this_property": ["r²SCAN single point with independent-particle optics (4 atoms, 9×9×9 k-mesh, 63 bands, k·p interpolation between the k-points): 18 s on 4 vCPUs (AMD EPYC)."]}}